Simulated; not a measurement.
{"formula": "C12H8N2O4Se", "space_group": "C2/c", "property": "orbital make-up of the electronic states", "method": {"name": "r²SCAN+rVV10, with Löwdin's projections of the states", "program": "our DFT code", "known_error": "In our tests on 61 crystals, our DFT code and VASP agreed within 0.05 eV on a centre and 1 point on a share nine times in ten, but another choice of orbitals often changes a share by 10 to 60% of itself, and typically moves a centre by 0.1 eV, or by 0.3 for an early metal's d and 0.7 for a metal's p."}, "notes": ["Our DFT code projects the states on free atoms' orbitals, made orthogonal by Löwdin's method, and our own script averages over energy, so counts and shares are approximate.", "A shell's centre is the mean energy of the middle 80% of its filled states, over all its element's atoms, and its marks are the means around their 10% and 90% points. Its count includes its share of the bonds, so a formally empty shell has one too.", "Energies are from the valence-band top, and states are counted down to −12 eV. A shell may have gaps between its marks, so its centre is a mean and needn't be a level. Weight in a distant band can pull a mark far out, and the centre too.", "The shares of the highest filled and the lowest empty state are means over any states that are degenerate with them. Those within 0.3 eV can differ, since a flatter band nearby can outweigh that state.", "The rest of the states lies in shells that aren't named, such as most elements' outer s, or in no orbital, as between the atoms.", "These states are calculated without spin–orbit coupling, which would split Se 4p."], "caution": "Some of these results are doubtful; see the notes after them.", "structure": {"cell": {"a": 7.058, "b": 14.089, "c": 11.348, "beta": 99.61}, "sites": [["C", "8f", 0.0881, 0.1538, 0.01], ["C", "8f", 0.1494, 0.1784, 0.1291], ["C", "8f", 0.1507, 0.0719, 0.9603], ["C", "8f", 0.1624, 0.4648, 0.8478], ["C", "8f", 0.2223, 0.4874, 0.968], ["C", "8f", 0.2272, 0.3821, 0.7992], ["H", "8f", 0.0991, 0.2432, 0.1646], ["H", "8f", 0.1016, 0.0559, 0.8669], ["H", "8f", 0.1698, 0.449, 0.5053], ["H", "8f", 0.1819, 0.3643, 0.7059], ["O", "8f", 0.0754, 0.2948, 0.525], ["O", "8f", 0.1339, 0.184, 0.6588], ["N", "8f", 0.0489, 0.2148, 0.5631], ["Se", "4e", 0, 0.4475, 0.25]], "relaxed_in": "r²SCAN+rVV10", "starting_structure": "a measured one from the Crystallography Open Database"}, "values": {"filled_shells": {"C 2p": {"electrons_per_atom": 2.8, "centre_eV": -5.2, "lower_mark_eV": -10.0, "upper_mark_eV": -1.7}, "H 1s": {"electrons_per_atom": 0.7, "centre_eV": -6.32, "lower_mark_eV": -10.5, "upper_mark_eV": -3.7}, "O 2p": {"electrons_per_atom": 4.4, "centre_eV": -4.05, "lower_mark_eV": -8.9, "upper_mark_eV": -1.8}, "N 2p": {"electrons_per_atom": 1.9, "centre_eV": -8.4, "lower_mark_eV": -9.2, "upper_mark_eV": -6.8}, "Se 4p": {"electrons_per_atom": 3.8, "centre_eV": -2.49, "lower_mark_eV": -6.4, "upper_mark_eV": -0.2}}, "shares_within_0.3_eV_of_the_valence_band_top_percent": {"Se 4p": 59, "C 2p": 32, "O 2p": 6, "N 2p": 1, "the rest": 1}, "shares_within_0.3_eV_of_the_conduction_band_bottom_percent": {"O 2p": 40, "C 2p": 30, "N 2p": 25, "Se 4p": 2, "the rest": 3}, "shares_of_the_highest_filled_state_percent": {"Se 4p": 62, "C 2p": 32, "O 2p": 4, "N 2p": 1, "the rest": 1}, "shares_of_the_lowest_empty_state_percent": {"O 2p": 37, "C 2p": 34, "N 2p": 25, "the rest": 4}}, "ground_state": {"method": "r²SCAN+rVV10", "program": "our DFT code", "energy_above_hull_meV_per_atom": 483, "magnetic_order": "none"}, "notes_on_the_results": {"notes": ["What a shell has below the lowest energy that is counted, as in the 2s bands of N, O and F, is left out, so its count can be short. That limit may run through a band here, so the marks and centres of C 2p and H 1s may depend on it.", "The remaining notes are on the crystal's structure and ground state.", "In our tests on crystals of molecules, so narrow a gap in r²SCAN+rVV10 was typically 25 to 40% narrower than HSE06's, which may itself be too narrow."]}, "run_times": {"this_property": ["Our DFT code, r²SCAN+rVV10 single point with density of states (54 atoms, 48 k-points, 405-point k-mesh for the density of states): 98 s on 16 vCPUs (AMD EPYC)."]}}